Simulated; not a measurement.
{"formula": "Sc2Se3", "space_group": "Fddd", "property": "vacancy", "of": {"defect": "Sc vacancy", "site": ["Sc", "16g", 0.125, 0.125, 0.042], "charge": 0}, "method": {"name": "r²SCAN supercell, relaxed in a fixed cell", "program": "dft", "known_error": "In 25 pure metals the vacancy's energy was 0.3 eV from the measured one on average and up to 1.1 eV off, and five vacancies other than O's in compounds with a gap were 0.2 to 1.1 eV too low; no alloy or metallic compound was checked, and of magnetic compounds only two oxides, whose O vacancies were 0.3 and 0.9 eV too high."}, "notes": ["Those differ slightly, which adds to the error of any difference between the runs, and can by itself fail a check.", "It is in a supercell of 60 atoms that repeats every 10.9 Å.", "In the compound the chemical potential of Sc is at most its element's, and wherever it is lower, the vacancy costs less by as much.", "This functional tends to spread holes that may really be localised, with a distortion and a deep level, and no starting structure was made to localise a single one.", "Only the neutral defect was calculated, though in a crystal with a gap a charged one may cost less.", "An element's sites are numbered in the order in which the structure lists them."], "caution": "Some of these results are doubtful; see the notes after them.", "structure": {"origin_choice": 2, "cell": {"a": 7.724, "b": 10.88, "c": 23.077}, "sites": [["Sc", "16g", 0.125, 0.125, 0.042], ["Sc", "16g", 0.125, 0.125, 0.3762], ["Se", "16e", 0.3704, 0.125, 0.125], ["Se", "32h", 0.1198, 0.3722, 0.2066]], "relaxed_in": "r²SCAN", "starting_structure": "a calculated one from the Materials Project"}, "values": {"formation_energy_with_its_atom_put_in_its_element_eV": 7.17, "the_same_with_no_atom_moved_eV": 7.95, "element_as": "hcp Sc (space group P6_3/mmc, ferromagnetic in r²SCAN, unlike the real metal; the moments lower that metal by about 40 meV per Sc atom)", "change_of_net_moment_muB": null}, "ground_state": {"method": "r²SCAN", "program": "dft", "energy_above_hull_meV_per_atom": 0, "magnetic_order": "none"}, "notes_on_the_results": {"notes": ["Of the sites that DFT relaxed, the cheapest is Sc1. In the unrelaxed cell, electrons or holes crowd the bands, for which our own rough estimate has taken 0.21 eV off. Without such corrections, relaxing gains 0.92 eV.", "Relaxing moves the nearest atoms: 6 Se by between 0.67 Å inwards and 0.26 Å outwards. The only distance that shortens by 0.4 Å or more, to under 3.6 Å, is Se–Se, from 3.79 to 2.40 Å.", "It has no moment in this cell, where both spins share an odd number of electrons equally, though a lone vacancy would have at least one unpaired. The crystal's gap in r²SCAN is 0.98 eV, and the vacancy leaves 1.0 holes in the valence band or near it. Electrons or holes crowd the band of so small a cell, and an estimate of that, 0.08 eV, has been taken off the energy.", "A learned potential (PET-OMat) gave DFT its first guesses. It also pushed the atoms around this vacancy to look for other minima, and the lowest that it reached in that way led DFT to the form that counts. Such a search can miss a still lower one. Eight further starting structures for DFT had a new bond between two of the vacancy's anions. Those gave no clearly lower form. Also relaxed: Sc2 from a pushed guess, 0.04 eV higher (its largest move is Se's 0.78 Å and its shortest new contact is Se–Se at 2.41 Å); Sc1 from a starting structure with bonded anions, 0.19 eV higher (its largest move is Se's 0.94 Å and its shortest new contact is Se–Se at 2.41 Å); Sc2 from its first guess, 0.25 eV higher (its largest move is Sc's 0.08 Å); Sc2 from a starting structure with bonded anions, 0.39 eV higher; Sc1 from its first guess, 0.45 eV higher; Sc2 from a starting structure with bonded anions, 0.51 eV higher; Sc2 from a starting structure with bonded anions, 0.68 eV higher; Sc1 from a starting structure with bonded anions, 0.94 eV higher; Sc1 from a starting structure with bonded anions, 1.23 eV higher.", "The remaining notes are on the crystal's structure and ground state.", "At its size, the gap in r²SCAN is typically 20 to 40% too narrow, by our tests, and can be under half the real one."]}, "run_times": {"this_property": ["The learned potential PET-OMat, relaxations of a supercell with a vacancy (59 atoms, 2 defect positions): 26 s on 16 vCPUs (Intel Xeon).", "r²SCAN relaxation in a fixed cell, 19 runs (12 k-points): from 57 s (60 atoms, 5 steps) to 5.2 min (59 atoms, spin-polarised, 8 steps) on 16 vCPUs, summing to 42 min.", "r²SCAN single point, 29 runs: from 12 s (20 atoms, 135 k-points) to 3.3 min (59 atoms, 12 k-points, spin-polarised) on 16 vCPUs, summing to 49 min.", "r²SCAN single point (20 atoms, 36 k-points): 16 s on 4 vCPUs (AMD EPYC).", "r²SCAN single point, 2 runs (59 atoms, 12 k-points, spin-polarised): 7.1 to 7.2 min each on 16 vCPUs (AMD EPYC).", "Together these used 28 vCPU-hours.", "Its runs, timed or not, include those on the perfect crystal, but not any shared ones behind its element's energy."]}}